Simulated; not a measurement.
{"formula": "YFe2I8", "space_group": "C2/m", "property": "Bader charges", "method": {"name": "r²SCAN+U+rVV10 (U = 2.5 eV on Fe), with Bader's analysis of the density", "program": "our DFT code", "known_error": "In our tests on over 100 crystals, our DFT code's and VASP's mean charges of an element differed by 0.01 e in the median, and by about 0.3 e at most, in perchlorates, where our DFT code's match a calculation with all the electrons."}, "notes": ["Sites are numbered by element in the order of the structure's list, and are given only where an element's atoms differ by 0.05 e or more.", "A Bader charge is not an oxidation state: in a salt it's usually smaller, and in an alloy it also counts how the atoms share the space.", "Our own script averages the atoms' charges, and gives any maximum of the density on a bond between two like atoms of a non-metal or metalloid to those atoms.", "The values leave out spin–orbit coupling.", "The remaining notes are on the crystal's structure and ground state.", "In our tests on five chlorides and bromides, the gap in r²SCAN with a U was up to 1.5 eV too narrow.", "r²SCAN+U+rVV10 can choose the wrong magnetic order, or give one to a crystal that really has none."], "caution": "The crystal's structure or ground state is in some doubt; see the notes after the results.", "structure": {"cell": {"a": 10.697, "b": 11.458, "c": 10.171, "beta": 124.05}, "sites": [["Y", "2a", 0, 0, 0], ["Fe", "4i", 0.0206, 0, 0.6501], ["I", "4i", 0.2459, 0, 0.6161], ["I", "4i", 0.3209, 0, 0.2551], ["I", "8j", 0.0495, 0.1857, 0.8117]], "relaxed_in": "r²SCAN+U+rVV10 (U = 2.5 eV on Fe)", "starting_structure": "a calculated one from the Alexandria database"}, "values": {"mean_charges_e": {"Y": 1.96, "Fe": 1.03, "I": -0.5}, "charges_of_unlike_sites_e": {"I1": -0.33, "I2": -0.66, "I3": -0.51}, "mean_basin_volumes_Å3": {"Y": 15.9, "Fe": 14.2, "I": 51.2}}, "ground_state": {"method": "r²SCAN+U+rVV10", "program": "our DFT code", "energy_above_hull_meV_per_atom": 151, "magnetic_order": "antiferromagnetic"}, "notes_on_the_results": {"notes": ["The basins leave out 12% of the cell, where the density is under 0.001 electrons per bohr³.", "The remaining notes are on the crystal's structure and ground state.", "The crystal's relaxation moved far from the starting structure.", "The ground state's band edges weren't searched for again with spin–orbit coupling, so its gap with that may be too wide."]}, "run_times": {"this_property": ["Our DFT code, r²SCAN+U+rVV10 single point with Bader charges (22 atoms, 48 k-points, spin-polarised): 1.9 min on 16 vCPUs (Intel Xeon)."]}}